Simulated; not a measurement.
{"fragment": "Mo(acac)3", "formula": "MoC15H21O6", "covered_by": "NH*, 12 in the cell, or 6.8 a nm²", "abbreviations": {"acac": "acetylacetonate, C5H7O2"}, "face": "Mo(110)", "about": "Part of a network of reactions for the thermal atomic layer deposition of Mo on itself. The slab was cut from the crystal at rev-vdW-DF2's lattice (a = 3.149 Å), and is 6.7 Å thick, with its lowest 50% of atoms held. In rev-vdW-DF2's tests of this slab with Cl, CO and an adatom, a finer k-mesh than the energies' moved an energy of adsorption by up to 0.03 eV (1.5%), a wider cell (where the site was the same) by 0.02 eV (0.8%), and more held layers by 0.02 eV (0.9%), where the percentages are of those energies' mean size. ", "method": "Plane-wave PAW DFT in our DFT code. rev-vdW-DF2 made the structures and vibrations, from starts that learned potentials proposed, and r²SCAN+rVV10, optB88-vdW and RPBE are single points on those structures. optB88-vdW is close kin to rev-vdW-DF2, so their agreement shows little. RPBE has no dispersion, so it binds large fragments too weakly, to the slab and to each other. A star marks what is adsorbed. Energies are electronic, with no zero-point energy unless they say so. PET-MAD ran with D3 dispersion. The slab is Mo100, with its lowest 50 atoms held, in a cell of 1.75 nm² by 27.5 Å, with a dipole correction. Its k-mesh is 2×2 shifted for structures and 3×3 for energies, which are extrapolated from a Gaussian smearing of 0.2 eV. Each energy had a search for lower electronic states. rev-vdW-DF2's also tested for a magnet, and the other methods have spin only where it found one. In a bond or a structure the slab's atoms are marked (s) and the layer's (l), and z is from the slab's highest atom under the layer alone. Atoms count as bonded within 1.22 times the sum of their covalent radii plus 0.1 Å, and hollows of different stacking aren't told apart. Wavenumbers are with the slab held still, so by the reduced mass the stretch of a bond to one of its atoms is too low, by up to about half where that atom is much the lighter. The layer is held still too, so the stretch of a heavy atom's bond to one of its light atoms can be several times too low. The layer's copies are spectators, and whatever the equation names is added to them. Every structure has that same count, which stay whole on the slab but are arranged anew, and its energy is taken against the layer alone, as its own search arranged it, which needn't be the lowest way. What is added can squeeze the spectators into the rest of a small cell, which can cost more than on a wide face at this coverage. Only a metal atom that is added, bare or in a complex, may bond to spectators, and not if one of its ligands is their like. Any other bond to one counts as another species, and so as another step. Whether such a layer would form, or last at a process's temperature, isn't tested here.", "the_layer_alone_in_rev-vdW-DF2": {"copies_by_their_bonds": {"N to 3 Mo": 11, "N to 4 Mo": 1}}, "known_errors": ["Against 9 binding energies of H, O and small molecules on Ru, Rh and Ir, derived from measurements, the mean absolute error was 0.33 eV (29% of the mean size) in rev-vdW-DF2, 0.49 (43%) in r²SCAN+rVV10, 0.33 (29%) in optB88-vdW and 0.29 (25%) in RPBE. In rev-vdW-DF2, all of them were too strong. RPBE's error is mostly that of NH₃ and two alkanes, which it binds too weakly or not at all. In rev-vdW-DF2, 7 differences between them of over 0.2 eV (0.61 on average) were 25% off, and 100% had the right sign. So rev-vdW-DF2 missed our pass mark (0.2 eV and 25%, with differences under 50% off and 85% right in sign). Trends between faces are barely tested. No measured case had a halogen, a precursor or a large ligand, or was on Mo or a compound.", "In all 26 whole reactions that were checked against tabulated enthalpies (of metal halides, carbonyls and RuO₄), all four methods put the way from the gaseous precursor to the film too far uphill, by a mean 1.6 to 1.9 eV a molecule (47% to 57% of the mean size). Their spread doesn't show this error, and how it's shared among the steps is unknown.", "That check is of clean faces. Among spectators only two values were checked, water's binding among O on Ru and CO's barrier to burning among O on Rh (with 0.44 of a layer, against the measured 0.5), and the mean absolute error was 0.18 eV (20% of the mean size) in rev-vdW-DF2, 0.33 (37%) in r²SCAN+rVV10, 0.18 (21%) in optB88-vdW and 0.27 (30%) in RPBE. These are too few for a pass.", "A lower arrangement may exist. A fragment that is no step's reactant has seldom had such a start.", "Of 161 random states and tops on covered faces, a search twice as long from another seed found one lower by over 0.1 eV for 29 (18%), by 1.12 eV at most, and only a higher one for 25. It found one for 1 of the 2 that had none.", "In 14 random cases with no spin in the narrower cells, VASP's r²SCAN+rVV10 gave the saddles' heights over their two ends within 0.008 eV of this program's on average (1.0% of their mean size), and 0.04 eV at worst."], "search": "The learned potential PET-MAD relaxed 56 starts, and then 32 changes to the lowest. The starts brought the free molecule down onto the layer or into a hole in it, or took its poses from the clean face, so a lower form may lie behind a barrier. Some were set aside, as two spectators came within bonding distance (1 start). Another learned potential relaxed the lowest again. DFT relaxed 5 of the proposed structures. The given state is from one that was taken from the path of a step.", "reaction": "Mo(acac)3(g) → Mo(acac)3*", "its_energy_eV": {"covered": {"rev-vdW-DF2": -4.25, "r²SCAN+rVV10": -4.27, "optB88-vdW": -4.11, "RPBE": 1.38, "range": "5.65 eV, 161% of their mean size (0.16 eV without RPBE)", "signs": "differ, but only by RPBE's"}, "clean": {"rev-vdW-DF2": -6.83, "r²SCAN+rVV10": -7.29, "optB88-vdW": -6.5, "RPBE": -1.99}}, "rise_from_the_clean_face_eV": {"rev-vdW-DF2": 2.58, "r²SCAN+rVV10": 3.02, "optB88-vdW": 2.4, "RPBE": 3.37, "range": "0.97 eV, 34% of their mean size (0.62 eV without RPBE)", "signs": "agree"}, "entrance": "PET-MAD pressed the molecule through the layer onto the slab and lifted it off in several ways, and DFT relaxed only the highest point of the lowest one or two, with the height of its centre held and springs that keep its bonds from stretching far, which can raise it. A point whose layer then moved by over 0.8 Å is passed over, so the easiest way in may be lower. It lay 3.9 Å from the slab, and at -0.29 eV against the free molecule in rev-vdW-DF2. So no clear barrier over the gas was seen, but the potential may hide one further in.", "in_rev-vdW-DF2": {"bonded": "Mo to 4 Mo; C to 1 Mo (×5); O to 2 Mo (×2); C to 2 Mo; O to 1 Mo (×3)", "bonded_on_the_clean_face": "Mo to 4 Mo; H to 1 Mo (×3); C to 2 Mo; O to 1 Mo (×5); C to 1 Mo (×5); C to 3 Mo (×2)", "bonds_to_the_slab_Å": {"Mo1–Mo(s)": [2.56, 2.67, 2.69, 3.41], "C6–Mo(s)": [2.23], "O7–Mo(s)": [2.19, 2.2], "C8–Mo(s)": [2.44, 2.52], "C10–Mo(s)": [2.27], "O15–Mo(s)": [2.19, 2.22], "C20–Mo(s)": [2.65], "O21–Mo(s)": [2.05], "C22–Mo(s)": [2.33], "C24–Mo(s)": [2.36], "O29–Mo(s)": [2.12], "O43–Mo(s)": [2.49]}, "own_bonds_Å": {"C2–C6": 1.51, "Mo1–O7": 2.1, "C6–O7": 1.43, "C6–C8": 1.46, "C8–C10": 1.47, "C10–C11": 1.51, "Mo1–O15": 2.21, "C10–O15": 1.43, "C16–C20": 1.51, "C20–O21": 1.34, "C20–C22": 1.41, "C22–C24": 1.5, "C24–C25": 1.53, "Mo1–O29": 2.08, "C24–O29": 1.47, "C30–C34": 1.5, "Mo1–O35": 2.11, "C34–O35": 1.29, "C34–C36": 1.4, "C36–C38": 1.4, "C38–C39": 1.5, "Mo1–O43": 2.03, "C38–O43": 1.31}, "bader_charge_e": -2.87, "bader_charges_e": {"Mo1": 1.41, "C2": 0.03, "C6": 0.27, "O7": -1.12, "C8": -0.23, "C10": 0.24, "C11": 0.04, "O15": -1.09, "C16": 0.02, "C20": 0.53, "O21": -1.12, "C22": -0.18, "C24": 0.2, "C25": 0.02, "O29": -1.06, "C30": 0.02, "C34": 0.73, "O35": -1.15, "C36": -0.05, "C38": 0.64, "C39": 0.0, "O43": -1.15}, "work_function_eV": {"the_layer_alone": 3.3, "with_it": 3.08}, "wavenumbers_cm-1": "38 71 87 89 94 111 116 131 144 146 156 160 166 168 190 202 203 219 221 226 229 235 242 251 255 256 259 267 272 282 295 301 332 360 377 381 407 420 426 433 454 458 484 498 504 505 517 542 571 574 593 615 655 667 741 763 777 787 804 846 869 897 906 913 925 971 977 985 991 999 1006 1007 1009 1011 1016 1019 1027 1096 1126 1131 1170 1173 1202 1257 1277 1317 1328 1333 1338 1339 1344 1354 1362 1391 1400 1408 1418 1419 1421 1424 1426 1429 1433 1433 1439 1457 1466 1510 2893 2901 2911 2912 2918 2937 2975 2979 2980 2985 2987 2989 2993 3002 3008 3015 3035 3039 3066 3077 3088", "to_the_nearest_spectators_Å": ["H18–H(l) 2.00", "H4–H(l) 2.07", "H23–H(l) 2.19"], "structure_Å": "Mo1 0.00 0.00 1.96; C2 -1.69 3.46 3.23; H3 -2.76 3.30 2.99; H4 -1.56 4.50 3.58; H5 -1.42 2.79 4.07; C6 -0.81 3.17 2.05; O7 -0.98 1.83 1.60; C8 0.56 3.67 2.07; H9 0.67 4.58 2.67; C10 1.79 2.87 1.99; C11 2.75 3.01 3.16; H12 2.37 2.44 4.03; H13 3.75 2.64 2.90; H14 2.84 4.06 3.48; O15 1.60 1.50 1.66; C16 -4.17 -5.30 3.12; H17 -3.83 -5.37 4.17; H18 -4.51 -6.30 2.81; H19 -5.01 -4.59 3.08; C20 -2.99 -4.85 2.29; O21 -2.09 -5.81 2.05; C22 -2.72 -3.47 2.17; H23 -3.46 -2.82 2.66; C24 -1.34 -2.91 2.08; C25 -0.57 -3.31 3.34; H26 -0.67 -4.39 3.50; H27 0.49 -3.05 3.30; H28 -1.01 -2.78 4.21; O29 -1.48 -1.45 2.06; C30 0.55 0.95 6.24; H31 -0.45 0.70 6.62; H32 1.30 0.66 6.99; H33 0.58 2.04 6.11; C34 0.78 0.28 4.92; O35 -0.05 0.60 3.98; C36 1.84 -0.62 4.75; H37 2.47 -0.82 5.62; C38 2.17 -1.34 3.59; C39 3.24 -2.38 3.67; H40 2.81 -3.32 4.07; H41 3.63 -2.59 2.66; H42 4.05 -2.08 4.34; O43 1.54 -1.24 2.44; Mo(s) -2.37 1.39 -0.05; Mo(s) -1.36 -1.17 -0.04; Mo(s) 0.30 1.43 -0.14; Mo(s) 1.35 -1.16 -0.04; Mo(s) -0.74 4.22 0.08; Mo(s) 1.98 3.93 0.00; Mo(s) 2.97 1.46 -0.06; Mo(s) -3.18 -3.71 -0.10; Mo(s) -2.23 -6.24 0.05; Mo(s) -0.52 -3.64 0.00; H(l) -5.96 -7.43 2.04; H(l) -2.50 5.49 2.02; H(l) -5.48 -2.07 2.30"}, "run_times": ["a search for a fragment's layers with the learned potential PET-MAD (158 atoms): 1,638 s on 16 vCPUs (AMD EPYC).", "anneals by molecular dynamics, and relaxations with a learned potential, and not DFT (124 atoms): 31 s on one shared H100.", "relaxations with a learned potential, and not DFT, 2 runs (124 to 167 atoms): 2 to 3 s each on one shared H100.", "rev-vdW-DF2 relaxation of a slab in our DFT code, 9 runs (124 to 167 atoms): 150 to 3,493 s each on 16 vCPUs (AMD EPYC, Intel Xeon).", "rev-vdW-DF2 single point on a slab in our DFT code, with a search for lower electronic states, 3 runs (124 atoms): 88 to 386 s each on 16 vCPUs (AMD EPYC, Intel Xeon).", "a search for a fragment's poses with the learned potential PET-MAD (143 atoms): 2,936 s on 16 vCPUs (AMD EPYC).", "a search for a fragment's poses among spectators with the learned potential PET-MAD (167 atoms): 2,719 s on 16 vCPUs (AMD EPYC).", "a run of our DFT code that needed more memory, 4 runs (124 to 167 atoms): 171 to 4,783 s each on 16 vCPUs (AMD EPYC, Intel Xeon).", "rev-vdW-DF2 single point on a slab in our DFT code, with a search for lower electronic states, 4 runs (124 to 167 atoms): 261 to 334 s each on 32 vCPUs (AMD EPYC).", "r²SCAN+rVV10 single point on a slab in our DFT code, with a search for lower electronic states, 3 runs (124 to 167 atoms): 304 to 501 s each on 16 vCPUs (AMD EPYC).", "optB88-vdW single point on a slab in our DFT code, with a search for lower electronic states, 3 runs (124 to 167 atoms): 126 to 177 s each on 16 vCPUs (AMD EPYC, Intel Xeon).", "RPBE single point on a slab in our DFT code, with a search for lower electronic states, 3 runs (124 to 167 atoms): 118 to 397 s each on 16 vCPUs (AMD EPYC, Intel Xeon).", "rev-vdW-DF2 force constants of an adsorbate by finite differences in our DFT code, 8 runs (167 atoms): 1,293 to 2,332 s each on 16 vCPUs (AMD EPYC, Intel Xeon).", "rev-vdW-DF2 relaxation with a molecule's height held in our DFT code, with the learned potential PET-MAD choosing the steps (167 atoms): 1,532 s on 32 vCPUs (Intel Xeon).", "rev-vdW-DF2 relaxation with a molecule's height held in our DFT code, with the learned potential PET-MAD choosing the steps (167 atoms): 1,438 s on 16 vCPUs (AMD EPYC).", "r²SCAN+rVV10 single point on a slab in our DFT code, with a search for lower electronic states (167 atoms): 471 s on 32 vCPUs (AMD EPYC).", "optB88-vdW single point on a slab in our DFT code, with a search for lower electronic states (167 atoms): 394 s on 32 vCPUs (Intel Xeon).", "RPBE single point on a slab in our DFT code, with a search for lower electronic states (167 atoms): 245 s on 32 vCPUs (AMD EPYC)."]}